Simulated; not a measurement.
{"formula": "SrLaBr5", "space_group": "P2_1/m", "property": "band gap", "method": {"name": "HSE06, without phonons or spin–orbit coupling, but for the values that name the coupling", "program": "dft"}, "notes": ["Coordinates of k are in the reciprocal axes of the conventional cell."], "caution": "The crystal's structure or ground state is in some doubt; see the notes after the results.", "structure": {"cell": {"a": 7.888, "b": 4.44, "c": 13.519, "beta": 88.35}, "sites": [["Sr", "2e", 0.0573, 0.25, 0.1484], ["La", "2e", 0.5723, 0.25, 0.6557], ["Br", "2e", 0.1632, 0.25, 0.9282], ["Br", "2e", 0.3096, 0.25, 0.4844], ["Br", "2e", 0.6574, 0.25, 0.2845], ["Br", "2e", 0.6423, 0.25, 0.8674], ["Br", "2e", 0.9451, 0.25, 0.6728]], "relaxed_in": "r²SCAN+rVV10", "starting_structure": "a calculated one from the Materials Project"}, "values": {"band_gap_eV": 4.08, "gap_type": "indirect, but nearly direct", "valence_top_at": "Γ", "conduction_bottom_at": "zone-boundary point k = (0, 0, 0.5)", "least_direct_gap_eV": 4.09, "least_direct_gap_at": "Γ", "band_gap_with_spin_orbit_eV": 4.0}, "ground_state": {"method": "r²SCAN+rVV10", "program": "dft", "energy_above_hull_meV_per_atom": 82, "band_gap_eV": 3.17, "magnetic_order": "none"}, "notes_on_the_results": {"notes": ["At their nearest, the two edges' k-points lie 0.23 Å⁻¹ apart.", "The gap with spin–orbit coupling is HSE06's, less the 0.08 eV that the coupling takes from the gap in r²SCAN on this structure.", "The remaining notes are on the crystal's structure and ground state.", "The crystal's strongest bonds, judged by their lengths, formed layers before its relaxation, and now form a three-dimensional network.", "Another structure of this formula, one from Alexandria in space group P2_1/m too but with its atoms arranged differently, lies 50 meV per atom below the crystal."], "on_the_method": {"known_error": "In our tests on ten ionic halides to which it gave 4 to 6 eV, HSE06 was 1.1 to 2.6 eV narrower than the measured band gap."}}, "run_times": {"this_property": ["HSE06 single point with band energies (14 atoms, 18 k-points, bands at 6 k-points): 29 s on 16 vCPUs (Intel Xeon).", "r²SCAN single point (14 atoms, 24 k-points): 17 s on 4 vCPUs (Intel Xeon).", "r²SCAN single point (14 atoms, 100 k-points): 13 s on 16 vCPUs (Intel Xeon).", "r²SCAN single point with band energies (14 atoms, 24 k-points, bands at 54 k-points): 16 s on 16 vCPUs (Intel Xeon).", "r²SCAN single point with band energies (14 atoms, 24 k-points, bands at 10 k-points): 12 s on 4 vCPUs (Intel Xeon).", "r²SCAN+SOC single point with band energies (14 atoms, 24 k-points, with a search for the band edges over many further k-points): 19 s on 16 vCPUs (Intel Xeon).", "Together these used 22 vCPU-minutes.", "Of these, the runs added for a study of the band edges with spin–orbit coupling (methods run: r²SCAN, r²SCAN+SOC) used 15 vCPU-minutes.", "A calculation may also rest on runs that weren't added for it."]}}